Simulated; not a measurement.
{"formula": "Zn2Sn2As3N", "space_group": "C2", "property": "orbital make-up of the electronic states", "method": {"name": "r²SCAN, with Löwdin's projections of the states", "program": "our DFT code", "known_error": "In our tests on 61 crystals, our DFT code and VASP agreed within 0.05 eV on a centre and 1 point on a share nine times in ten, but another choice of orbitals often changes a share by 10 to 60% of itself, and typically moves a centre by 0.1 eV, or by 0.3 for an early metal's d and 0.7 for a metal's p."}, "notes": ["Our DFT code projects the states on free atoms' orbitals, made orthogonal by Löwdin's method, and our own script averages over energy, so counts and shares are approximate.", "A shell's centre is the mean energy of the middle 80% of its filled states, over all its element's atoms, and its marks are the means around their 10% and 90% points. Its count includes its share of the bonds, so a formally empty shell has one too.", "In our tests against measurement (in arXiv:1505.05245 and arXiv:2007.11150), r²SCAN put the d states of Zn and Cd 1.6 to 3.2 eV too high.", "Densities of states are of both spins, and are converged to about 5%, except beside narrow peaks and in dips. Those at the Fermi level are averaged over about 0.1 eV, so beside a steep edge they take in its tail.", "The rest of the states lies in shells that aren't named, such as most elements' outer s, or in no orbital, as between the atoms. Most metals' empty p shells aren't projected on, so their neighbours' counts and shares take in part of that weight.", "These states are calculated without spin–orbit coupling, which would split Sn 5p."], "caution": "Some of these results are doubtful; see the notes after them.", "values": {"filled_shells": {"Zn 3d": {"electrons_per_atom": 10.0, "centre_eV": -6.89, "lower_mark_eV": -7.3, "upper_mark_eV": -6.2}, "Sn 5s": {"electrons_per_atom": 1.3, "centre_eV": -8.07, "lower_mark_eV": -13.0, "upper_mark_eV": -4.6}, "Sn 5p": {"electrons_per_atom": 1.9, "centre_eV": -4.29, "lower_mark_eV": -10.8, "upper_mark_eV": -1.5}, "As 4s": {"electrons_per_atom": 1.7, "centre_eV": -10.75, "lower_mark_eV": -12.1, "upper_mark_eV": -4.9}, "As 4p": {"electrons_per_atom": 4.0, "centre_eV": -2.72, "lower_mark_eV": -6.4, "upper_mark_eV": -0.7}, "N 2p": {"electrons_per_atom": 4.4, "centre_eV": -4.0, "lower_mark_eV": -7.4, "upper_mark_eV": -1.7}}, "states_at_the_fermi_level_per_eV_per_atom": 0.002, "mean_states_per_eV_per_atom_in_ranges_from_the_fermi_level": {"−1.5 to 0 eV": 0.37, "−0.3 to 0 eV": 0.074, "0 to 0.3 eV": 0.001, "0 to 1.5 eV": 0.074}, "shares_at_the_fermi_level_percent": {"As 4p": 69, "N 2p": 14, "Sn 5p": 6, "Zn 3d": 3, "Sn 5s": 1, "As 4s": 1, "the rest": 6}, "states_at_the_fermi_level_per_eV_per_atom_of_its_element": {"Zn 3d": 0.0, "Sn 5s": 0.0, "Sn 5p": 0.0, "As 4s": 0.0, "As 4p": 0.004, "N 2p": 0.002}}, "structure": {"cell": {"a": 12.356, "b": 5.621, "c": 5.576, "beta": 116.45}, "sites": [["Zn", "4c", 0.1066, 0, 0.8103], ["Sn", "4c", 0.1169, 0.4271, 0.3949], ["As", "2a", 0, 0.7284, 0], ["As", "4c", 0.2488, 0.7098, 0.7829], ["N", "2b", 0, 0.2142, 0.5]], "relaxed_in": "r²SCAN", "starting_structure": "a calculated one from the Open Quantum Materials Database"}, "ground_state": {"method": "r²SCAN", "program": "our DFT code", "energy_above_hull_meV_per_atom": 92, "magnetic_order": "none"}, "notes_on_the_results": {"notes": ["What a shell has below the lowest energy that is counted, as in the 2s bands of N, O and F, is left out, so its count can be short. That limit may run through a band here, so the marks and centres of Sn 5p may depend on it.", "Energies are from the Fermi level, and states are counted down to −12 eV, or −17 for Zn 3d, Sn 5s and As 4s. A shell may have gaps between its marks, so its centre is a mean and needn't be a level. Weight in a distant band can pull a mark far out, and the centre too.", "Within 1.5 eV of the Fermi level the density of states, per eV and atom and averaged over about 0.1 eV, is highest (0.65) at −0.60 eV. Unaveraged, it is under 0.002, as in a gap or a very light band, from about −0.03 to +0.32 eV.", "The remaining notes are on the crystal's structure and ground state.", "The ground state's bands, in r²SCAN, touch or overlap only slightly, and that functional can close a real gap."]}, "run_times": {"this_property": ["Our DFT code, r²SCAN single point with density of states (8 atoms, 7×7×7 k-mesh, 13×13×13 k-mesh for the density of states): 55 s on 16 vCPUs (AMD EPYC)."]}}